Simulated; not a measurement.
{"formula": "CaMgVO4F", "space_group": "C2/c", "property": "spin–orbit splittings at the band edges", "method": {"name": "r²SCAN with spin–orbit coupling", "program": "dft", "known_error": "In our tests on 11 semiconductors with no atom heavier than tellurium, r²SCAN's split-off energies were typically 5% under the measured ones (in Carrier and Wei, arXiv:cond-mat/0403409), while its gaps are usually too narrow, and its spin splittings have had only one test against measurement (Sakano et al., arXiv:1205.3005)."}, "notes": ["The bands, and so the gap, were made self-consistent with spin–orbit coupling, with no atom moved.", "The crystal has an inversion, which with time reversal keeps every level twofold, so no band's spins are split.", "Coordinates of k are in the reciprocal axes of the conventional cell.", "The remaining notes are on the crystal's structure and ground state.", "In our tests on thirteen oxides of pentavalent V, the gap in r²SCAN was from 13% narrower than the measured one to 30% wider, and more often wider."], "values": {"r²SCAN_gap_without_the_coupling_eV": 4.23, "r²SCAN_gap_with_the_coupling_eV": 4.23, "valence_top_at": "Γ", "conduction_bottom_at": "zone-boundary point k = (0, 1, 0)", "valence_spin_splitting_meV": 0, "valence_spin_splitting_coefficient_α_eV_Å": 0, "conduction_spin_splitting_meV": 0, "conduction_spin_splitting_coefficient_α_eV_Å": 0}, "structure": {"cell": {"a": 6.757, "b": 8.973, "c": 7.105, "beta": 113.65}, "sites": [["Ca", "4e", 0, 0.331, 0.25], ["Mg", "4a", 0, 0, 0], ["V", "4e", 0, 0.6793, 0.25], ["O", "8f", 0.115, 0.2136, 0.6196], ["O", "8f", 0.1809, 0.4389, 0.9194], ["F", "4e", 0, 0.0807, 0.25]], "relaxed_in": "r²SCAN", "starting_structure": "a calculated one from the Open Quantum Materials Database"}, "ground_state": {"method": "r²SCAN", "program": "dft", "energy_above_hull_meV_per_atom": 0, "magnetic_order": "none"}, "notes_on_the_results": {"notes": ["Without the coupling, neither edge is a threefold level that lies clear of the other bands, so no split-off energy is given."]}, "run_times": {"this_property": ["r²SCAN+SOC single point with band energies (16 atoms, 48 k-points, with a search for the band edges over many further k-points): 11 s on 16 vCPUs (AMD EPYC)."]}}